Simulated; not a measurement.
{"formula": "C18H17BrO4", "space_group": "P-1", "property": "Bader charges", "method": {"name": "r²SCAN+rVV10, with Bader's analysis of the density", "program": "our DFT code", "known_error": "In our tests on over 100 crystals, our DFT code's and VASP's mean charges of an element differed by 0.01 e in the median, and by about 0.3 e at most, in perchlorates, where our DFT code's match a calculation with all the electrons."}, "notes": ["Sites are numbered by element in the order of the structure's list, and are given only where an element's atoms differ by 0.05 e or more.", "A Bader charge is not an oxidation state: in a salt it's usually smaller, and in an alloy it also counts how the atoms share the space.", "Our own script averages the atoms' charges, and gives any maximum of the density on a bond between two like atoms of a non-metal or metalloid to those atoms.", "The remaining notes are on the crystal's structure and ground state.", "In a crystal of molecules, the gap in r²SCAN+rVV10 was typically 35 to 45% narrower than by G₀W₀ in our tests."], "values": {"mean_charges_e": {"C": 0.2, "H": 0.07, "O": -1.17, "Br": -0.1}, "charges_of_unlike_sites_e": {"C1": 0.96, "C2": 0.43, "C3": -0.05, "C4": 0.43, "C5": -0.03, "C6": -0.03, "C7": -0.06, "C8": 0.44, "C9": 0.01, "C10": -0.02, "C11": 0.54, "C12": 0.0, "C13": 0.02, "C14": 0.0, "C15": 0.54, "C16": -0.13, "C17": 0.02, "C18": 0.56, "H1": 0.07, "H2": 0.05, "H3": 0.09, "H4": 0.04, "H5": 0.05, "H6": 0.08, "H7": 0.04, "H8": 0.04, "H9": 0.04, "H10": 0.06, "H11": 0.06, "H12": 0.08, "H13": 0.11, "H14": 0.1, "H15": 0.07, "H16": 0.08, "H17": 0.07}, "mean_basin_volumes_Å3": {"C": 10.0, "H": 6.0, "O": 14.4, "Br": 36.6}}, "structure": {"cell": {"a": 6.269, "b": 9.141, "c": 14.016, "alpha": 104.48, "beta": 94.92, "gamma": 99.01}, "sites": [["C", "2i", 0.0054, 0.08, 0.2515], ["C", "2i", 0.0839, 0.5275, 0.3197], ["C", "2i", 0.0939, 0.943, 0.2543], ["C", "2i", 0.1503, 0.6055, 0.9328], ["C", "2i", 0.1582, 0.8771, 0.6804], ["C", "2i", 0.163, 0.9185, 0.5911], ["C", "2i", 0.2638, 0.911, 0.2035], ["C", "2i", 0.2572, 0.1033, 0.9794], ["C", "2i", 0.3046, 0.8674, 0.5246], ["C", "2i", 0.3043, 0.7868, 0.7041], ["C", "2i", 0.3118, 0.6505, 0.2239], ["C", "2i", 0.3514, 0.3473, 0.8956], ["C", "2i", 0.372, 0.7822, 0.1884], ["C", "2i", 0.4101, 0.5231, 0.1983], ["C", "2i", 0.4207, 0.4739, 0.8601], ["C", "2i", 0.4463, 0.7771, 0.5504], ["C", "2i", 0.4498, 0.7374, 0.6398], ["C", "2i", 0.4562, 0.2221, 0.8721], ["H", "2i", 0.0183, 0.8679, 0.295], ["H", "2i", 0.0568, 0.4479, 0.6431], ["H", "2i", 0.0385, 0.4205, 0.2607], ["H", "2i", 0.0208, 0.5075, 0.897], ["H", "2i", 0.0508, 0.9884, 0.5718], ["H", "2i", 0.094, 0.7113, 0.9299], ["H", "2i", 0.0946, 0.1086, 0.9471], ["H", "2i", 0.2139, 0.5174, 0.3736], ["H", "2i", 0.1978, 0.6054, 1.0096], ["H", "2i", 0.222, 0.3469, 0.9415], ["H", "2i", 0.2527, -0.0038, 1.0002], ["H", "2i", 0.3044, 0.8965, 0.4543], ["H", "2i", 0.3045, 0.7566, 0.774], ["H", "2i", 0.3266, 0.9974, 0.167], ["H", "2i", 0.3162, 0.2001, 0.0447], ["H", "2i", 0.3586, 0.4202, 0.2213], ["H", "2i", 0.4341, 0.3302, 0.3416], ["O", "2i", 0.0588, 0.161, 0.1953], ["O", "2i", 0.1501, 0.6561, 0.2813], ["O", "2i", 0.3331, 0.6022, 0.879], ["O", "2i", 0.4056, 0.0984, 0.9071], ["Br", "2i", 0.3574, 0.2951, 0.5385]], "relaxed_in": "r²SCAN+rVV10", "starting_structure": "a measured one from the Crystallography Open Database"}, "ground_state": {"method": "r²SCAN+rVV10", "program": "our DFT code", "energy_above_hull_meV_per_atom": 244, "magnetic_order": "none"}, "run_times": {"this_property": ["Our DFT code, r²SCAN+rVV10 single point with Bader charges (80 atoms, 72 k-points): 70 s on 16 vCPUs (Intel Xeon)."]}}